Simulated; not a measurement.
{"formula": "K8(H6TeO6)(P8O24)·2H2O", "space_group": "P-1", "property": "elastic stiffness", "method": {"name": "r²SCAN, from the stresses under strains of about 1% with the atoms relaxed, at 0 K", "program": "dft", "known_error": "In our tests of r²SCAN on semiconductors and insulators without moments, the bulk modulus was typically 6% from the measured one (167 crystals), and the shear modulus 4%, mostly too high (57)."}, "notes": ["The constants are the independent ones, in Voigt's notation, with x along a and y in the plane of a and b.", "The first three moduli are a polycrystal's, as Hill's means of Reuss's and Voigt's bounds, and they give the sound speeds and the Debye temperature. The hydrostatic bulk modulus is a single crystal's, in the limit of zero pressure. The minimum conductivity is Cahill's estimate of what vibrations alone would carry in the same solid fully disordered, at high temperature, and isn't the crystal's.", "An elastically stable crystal can still have unstable vibrations.", "The values leave out spin–orbit coupling.", "The remaining notes are on the crystal's structure and ground state.", "The gap in r²SCAN is typically 20 to 30% too narrow, by our tests."], "caution": "Some of these results are doubtful; see the notes after them.", "values": {"bulk_modulus_GPa": 28.9, "shear_modulus_GPa": 11.4, "young_modulus_GPa": 30.2, "poisson_ratio": 0.33, "elastically_stable": true, "elastic_constants_GPa": {"C11": 67.7, "C12": 20.4, "C13": 20.3, "C22": 52.6, "C23": 20.4, "C33": 33.2, "C44": 17.6, "C55": 11.4, "C66": 6.7, "C14": 1.9, "C15": -1.7, "C16": -4.2, "C24": 0.1, "C25": 0.1, "C26": 5.3, "C34": -4.9, "C35": -2.8, "C36": -1.2, "C45": 0.7, "C46": -0.2, "C56": -0.8}, "density_g_per_cm3": 2.55, "hydrostatic_bulk_modulus_GPa": 27.2, "bulk_modulus_bounds_GPa": [27.2, 30.6], "shear_modulus_bounds_GPa": [9.5, 13.3], "universal_anisotropy_index": 2.2, "bulk_over_shear_modulus": 2.54, "young_moduli_along_x_y_z_GPa": [49.0, 31.3, 19.8], "linear_compressibilities_along_x_y_z_per_TPa": [5.65, 7.33, 23.7], "longitudinal_sound_speed_km_per_s": 4.16, "transverse_sound_speed_km_per_s": 2.11, "mean_sound_speed_km_per_s": 2.37, "debye_temperature_K": 297, "minimum_lattice_thermal_conductivity_W_per_m_K": 0.83}, "structure": {"cell": {"a": 7.539, "b": 10.64, "c": 11.283, "alpha": 66.97, "beta": 79.85, "gamma": 71.48}, "sites": [["K", "2i", 0.0778, 0.6179, 0.0218], ["K", "2i", 0.1594, 0.5871, 0.355], ["K", "2i", 0.2592, 0.1087, 0.5623], ["K", "2i", 0.3668, 0.0843, 0.151], ["H", "2i", 0.0496, 0.6597, 0.7096], ["H", "2i", 0.1501, 0.8903, 0.8366], ["H", "2i", 0.179, 0.1589, 0.84], ["H", "2i", 0.1597, 0.34, 0.2613], ["H", "2i", 0.3004, 0.8253, 0.0646], ["P", "2i", 0.2887, 0.805, 0.4669], ["P", "2i", 0.3721, 0.3202, 0.6713], ["P", "2i", 0.4313, 0.4209, 0.8652], ["P", "2i", 0.4353, 0.7191, 0.7207], ["Te", "1a", 0, 0, 0], ["O", "2i", 0.024, 0.9035, 0.8812], ["O", "2i", 0.0428, 0.1681, 0.8627], ["O", "2i", 0.0422, 0.3662, 0.2207], ["O", "2i", 0.1022, 0.8098, 0.4379], ["O", "2i", 0.2076, 0.3813, 0.5911], ["O", "2i", 0.264, 0.9308, 0.0254], ["O", "2i", 0.2956, 0.3657, 0.9697], ["O", "2i", 0.2944, 0.7315, 0.6222], ["O", "2i", 0.358, 0.9332, 0.4225], ["O", "2i", 0.3664, 0.8457, 0.76], ["O", "2i", 0.3631, 0.6478, 0.1223], ["O", "2i", 0.3666, 0.3195, 0.3299], ["O", "2i", 0.379, 0.4364, 0.7267], ["O", "2i", 0.3878, 0.5876, 0.8419], ["O", "2i", 0.3902, 0.1791, 0.7777], ["O", "2i", 0.4383, 0.6816, 0.4211]], "relaxed_in": "r²SCAN", "starting_structure": "a measured one from the Crystallography Open Database"}, "ground_state": {"method": "r²SCAN", "program": "dft", "energy_above_hull_meV_per_atom": 26, "magnetic_order": "none"}, "notes_on_the_results": {"notes": ["The crystal is so anisotropic that its polycrystal's shear modulus, and what follows from that, is only a rough guide.", "The remaining notes are on the crystal's structure and ground state.", "Learned potentials relaxed some other structures of this formula and put them higher, and DFT didn't calculate them, so one may still be lower."]}, "run_times": {"this_property": ["r²SCAN relaxation in a fixed cell for the elastic constants, 13 runs (59 atoms, 36 k-points): from 50 s (7 steps) to 4.3 min (10 steps) on 16 vCPUs, summing to 34 min."]}}